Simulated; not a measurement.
{"formula": "Ti3ZnAl2", "space_group": "P4/mmm", "property": "Bader charges", "method": {"name": "r²SCAN, with Bader's analysis of the density", "program": "our DFT code", "known_error": "In our tests on over 100 crystals, our DFT code's and VASP's mean charges of an element differed by 0.01 e in the median, and by about 0.3 e at most, in perchlorates, where our DFT code's match a calculation with all the electrons."}, "notes": ["Sites are numbered by element in the order of the structure's list, and are given only where an element's atoms differ by 0.05 e or more.", "A Bader charge is not an oxidation state: in a salt it's usually smaller, and in an alloy it also counts how the atoms share the space.", "Our own script averages the atoms' charges, and gives any maximum of the density on a bond between two like atoms of a non-metal or metalloid to those atoms.", "Electrons between the atoms, as in an electride, count as an atom's unless the density has a maximum there.", "The remaining notes are on the crystal's structure and ground state.", "r²SCAN can give a metal moments that are too large, or that the real one lacks, and can choose the wrong order."], "caution": "The crystal's structure or ground state is in some doubt; see the notes after the results.", "structure": {"cell": {"a": 2.808, "c": 12.094}, "sites": [["Ti", "1a", 0, 0, 0], ["Ti", "2g", 0, 0, 0.3382], ["Zn", "1d", 0.5, 0.5, 0.5], ["Al", "2h", 0.5, 0.5, 0.1682]], "relaxed_in": "r²SCAN", "starting_structure": "a calculated one from the Alexandria database"}, "values": {"mean_charges_e": {"Ti": 0.86, "Zn": -1.0, "Al": -0.79}, "charges_of_unlike_sites_e": {"Ti1": 0.76, "Ti2": 0.92}, "mean_basin_volumes_Å3": {"Ti": 12.7, "Zn": 18.6, "Al": 19.3}}, "ground_state": {"method": "r²SCAN", "program": "our DFT code", "energy_above_hull_meV_per_atom": 0, "magnetic_order": "ferromagnetic", "kind_of_order_is_decided_in_this_method": false}, "notes_on_the_results": {"notes": ["The remaining notes are on the crystal's structure and ground state.", "The magnetic order is undecided, since the lowest states are too close to rank with confidence."]}, "run_times": {"this_property": ["Our DFT code, r²SCAN single point with Bader charges, 2 runs (6 atoms, 1,024 k-points, spin-polarised): 31 to 54 s each on 4 vCPUs (AMD EPYC)."]}}